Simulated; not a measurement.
{"formula": "Sr6TiIr2O12", "space_group": "C2/m", "property": "relaxed structure and formation energy", "method": {"name": "r²SCAN", "program": "Our DFT code, and our DFT code for spin–orbit coupling, in r²SCAN's locally collinear form", "known_error": "On oxides and halides in our tests, it missed measured formation enthalpies by 0.07 eV per atom and volumes by 1% on average. Its competing phases and elements may have used any of our builds. Put on one zero, their energies agreed within 0.13 meV per atom in nine of ten, but about one magnetic run in fifty ended in another state."}, "notes": ["A learned potential took the relaxation's first steps, and DFT finished it. No distortion of lower symmetry was looked for, except any that an order of spins or orbitals brings, so the crystal may be unstable against one.", "The hull is built from a list of measured and predicted phases of these elements, in the same method. Most of those were relaxed by a learned potential and then loosely by DFT, which in a few left the potential's cell as it was.", "In our tests the cohesive energies of 22 transition metals missed by 0.4 eV per atom on average, and a compound carries its elements' errors in proportion.", "A label such as Sr1 counts that element's sites, in the structure's order.", "Our list of phases has no other structure of this formula, so none was compared.", "Without a U, r²SCAN can turn an insulating oxide or halide with moments into a metal.", "The magnetic orders were compared without spin–orbit coupling, which is strong on Ir, and can change which is lowest.", "r²SCAN can give a metal moments that are too large, or that the real one lacks, and can choose the wrong order."], "structure": {"cell": {"a": 16.535, "b": 5.509, "c": 6.907, "beta": 113.51}, "sites": [["Sr", "4i", 0.1177, 0, 0.7069], ["Sr", "4i", 0.2154, 0, 0.2917], ["Sr", "4i", 0.4514, 0, 0.7074], ["Ti", "2a", 0, 0, 0], ["Ir", "4i", 0.3341, 0, 0.9997], ["O", "4e", 0.25, 0.25, 0], ["O", "4i", 0.0527, 0, 0.3171], ["O", "4i", 0.2806, 0, 0.6743], ["O", "4i", 0.3891, 0, 0.3246], ["O", "8j", 0.0822, 0.248, 0.0003]], "relaxed_in": "r²SCAN", "before_relaxation": {"source": "a guess, made by putting other elements into another crystal's structure, and relaxing or resizing it with learned potentials", "space_group": "C2/m", "cell": {"a": 16.533, "b": 5.506, "c": 6.901, "beta": 113.54}, "sites": [["Sr", "4i", 0.118, 0, 0.7085], ["Sr", "4i", 0.2152, 0, 0.2901], ["Sr", "4i", 0.4517, 0, 0.7085], ["Ti", "2a", 0, 0, 0], ["Ir", "4i", 0.3344, 0, 0.9994], ["O", "4e", 0.25, 0.25, 0], ["O", "4i", 0.0524, 0, 0.317], ["O", "4i", 0.2808, 0, 0.6753], ["O", "4i", 0.3891, 0, 0.3234], ["O", "8j", 0.0823, 0.2482, 0.0009]]}}, "values": {"formation_energy_eV_per_atom": -2.583, "energy_above_hull_meV_per_atom": 0, "cohesive_energy_eV_per_atom": 5.62, "band_gap_eV": 0.0, "states_at_fermi_level_per_eV_per_atom": null, "unenhanced_sommerfeld_coefficient_mJ_per_K2_per_mol_of_atoms": null, "density_g_per_cm3": 6.62, "volume_Å3_per_atom": 13.73, "magnetic_order": "ferromagnetic", "kind_of_order_is_decided_in_this_method": true, "net_moment_μB_per_formula_unit": 2.0, "formation_energy_with_spin_orbit_eV_per_atom": -2.599, "band_gap_with_spin_orbit_eV": 0.0, "states_at_fermi_level_with_spin_orbit_per_eV_per_atom": null, "dimensions_of_bonding": 3, "is_polar": false, "nearest_neighbours_Å": {"Ti–O": 1.93, "Ir–O": 1.96, "Sr–O": 2.42}, "neighbours": {"Sr1, Sr2 and Sr3": "9 O at 2.42 to 2.79 Å", "Ti": "6 O (4 at 1.93 and 2 at 2.01 Å) [TiO₆ octahedron]", "Ir": "6 O (4 at 1.96 and 2 at 2.06 Å) [IrO₆ octahedron]", "O1": "2 Ir at 1.96 Å (180° apart) and 4 Sr (2 at 2.68 and 2 at 2.69 Å)", "O2": "1 Ti at 2.01 Å and 5 Sr (1 at 2.47 and 4 at 2.76 Å)", "O3 and O4": "1 Ir at 2.06 Å and 5 Sr (1 at 2.42 and 4 at 2.73 to 2.79 Å)", "O5": "1 Ti at 1.93 Å, 1 Ir at 1.96 Å (Ti–O–Ir 180°) and 4 Sr (2 at 2.68, 1 at 2.69 and 1 at 2.70 Å)"}, "shortest_distances_of_other_pairs_Å": {"Sr–Ir": 3.31, "Sr–Ti": 3.32, "Sr–Sr": 3.7, "Ti–Ir": 3.89, "Ir–Ir": 3.92}, "lowest_mixture_of_other_formulas": [{"formula": "Sr7Ir4O15", "space_group": "P2_1", "share_of_atoms": 0.55, "formation_energy_eV_per_atom": -2.135, "structure_is_by_analogy": true}, {"formula": "Sr2TiO4", "space_group": "I4/mmm", "share_of_atoms": 0.333, "formation_energy_eV_per_atom": -3.346, "structure_is_from": "the Materials Project"}, {"formula": "Sr4IrO6", "space_group": "R-3c", "share_of_atoms": 0.116, "formation_energy_eV_per_atom": -2.502, "structure_is_from": "the Materials Project"}], "energy_above_that_mixture_meV_per_atom": -2}, "notes_on_the_results": {"notes": ["The values with spin–orbit coupling rest on a further run, with no atom moved and the spins started along c. All the others leave it out. In our tests on six compounds, our DFT code and VASP differed by 0.01 eV per atom on average in the coupling's effect on the formation energy. The states vary steeply with energy near the Fermi level, so their average can be far from the density at that level itself.", "Through its 9 O, Sr1 shares faces with 5 Sr, 1 Ti and 3 Ir, edges with 4 Sr, and corners with 8 Sr and 1 Ti. Through its 9 O, Sr2 shares faces with 5 Sr, 1 Ti and 3 Ir, edges with 4 Sr, and corners with 8 Sr and 1 Ir. Through its 9 O, Sr3 shares faces with 5 Sr, 2 Ti and 2 Ir, edges with 4 Sr, and corners with 8 Sr and 1 Ir. Through its 6 O, Ti shares faces with 8 Sr, and corners with 2 Sr and 4 Ir. Through its 6 O, Ir shares faces with 8 Sr, and corners with 2 Sr, 2 Ti and 2 Ir (Ir–O–Ir 180°).", "The formation energy is relative to fcc Sr (ferromagnetic in r²SCAN, unlike the real metal; the moments lower that metal by about 8 meV per Sr atom), ω-Ti (lower in r²SCAN than its usual form), fcc Ir and O₂ molecules.", "The relaxed crystal is itself among the listed phases, one built by analogy with a form of Sr₆RuIr₂O₁₂.", "A distortion to a lower symmetry strains the crystal by up to 0.8% and shifts atoms by up to 0.03 Å, which is averaged out in the structure that is given. Before that averaging, Ir has 6 O at 1.92 to 2.06 Å.", "Its Fermi level lies about 0.5 eV below a gap of about 0.7 eV, with 2 holes between them for every 21 atoms.", "With spin–orbit coupling it has no gap, as the last band that the electrons could fill and the next, of both spins together, touch. Without it there is none, as they overlap by at least 0.10 eV.", "Spin–orbit coupling takes its largest spin moment from 0.45 to 0.28 μB.", "The run with the coupling was started afresh, and also from larger moments. The starts ended within 0.1 meV per atom of each other, and the first is given. The spins' common axis was held where it started, and another may be lower in energy.", "With spin–orbit coupling, Ir's spin density can point many ways within each atom, and r²SCAN has no unique form for that. The run with it takes the locally collinear form, which follows the spin's direction at each point. The gap and Ir's spin can depend strongly on that choice, and on the code. The projected form, which is our DFT code's default and takes only the spin along one axis, tends to give narrower gaps, and the multicollinear form wider ones. None is known to be the most accurate. We haven't tested this form's energies or densities of states against another code.", "No value is given for the states at the Fermi level or the Sommerfeld coefficient, since the states vary too steeply with energy there for an average to describe them."]}, "run_times": {"relaxation_and_ground_state": ["The learned potential PET-MAD, first guess at the structure, which DFT may not use (21 atoms): 19 s on 4 vCPUs (Intel Xeon).", "Our DFT code, r²SCAN single point (21 atoms, 32 k-points, spin-polarised): 24 s on 4 vCPUs (AMD EPYC).", "Our DFT code, r²SCAN single point, 23 runs: from 8 s (21 atoms, 100 k-points, light settings) to 4.3 min (84 atoms, 105 k-points, spin-polarised) on 16 vCPUs (AMD EPYC), summing to 23 min.", "Our DFT code, r²SCAN relaxation, 4 runs (spin-polarised): from 26 s (21 atoms, 144 k-points, 5 steps) to 5.6 min (84 atoms, 48 k-points, 7 steps) on 16 vCPUs (AMD EPYC), summing to 12 min.", "Our DFT code, r²SCAN single point, 3 runs (spin-polarised, light settings): from 54 s (42 atoms, 60 k-points) to 4.2 min (21 atoms, 100 k-points) on 16 vCPUs (AMD EPYC), summing to 8.0 min.", "Our DFT code, r²SCAN relaxation (42 atoms, 100 k-points, spin-polarised, 9 steps): 10 min on 16 vCPUs (AMD EPYC).", "Our DFT code, r²SCAN single point with band energies, 2 runs (21 atoms, 330 k-points, spin-polarised): 54 s (bands at 14 k-points) and 78 s (bands at 388 k-points) on 16 vCPUs (AMD EPYC).", "Our DFT code, r²SCAN single point (21 atoms, 84 k-points, with the density of states on a finer mesh, spin-polarised): 3.8 min on 16 vCPUs (Intel Xeon).", "Our DFT code, r²SCAN+SOC single point, 2 runs (21 atoms, 84 k-points, with the density of states on a finer mesh): 5.8 to 8.6 min each on 16 vCPUs (Intel Xeon).", "Our DFT code, r²SCAN+SOC single point with band energies (21 atoms, 84 k-points, bands at 19 k-points, with a search for the band edges over many further k-points): 2.5 min on 16 vCPUs (Intel Xeon).", "Together these used 21 vCPU-hours."]}}